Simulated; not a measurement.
{"formula": "SrRh6SiSb3", "space_group": "P-6m2", "property": "orbital make-up of the electronic states", "method": {"name": "r²SCAN, with Löwdin's projections of the states", "program": "our DFT code", "known_error": "In our tests on 61 crystals, our DFT code and VASP agreed within 0.05 eV on a centre and 1 point on a share nine times in ten, but another choice of orbitals often changes a share by 10 to 60% of itself, and typically moves a centre by 0.1 eV, or by 0.3 for an early metal's d and 0.7 for a metal's p."}, "notes": ["Our DFT code projects the states on free atoms' orbitals, made orthogonal by Löwdin's method, and our own script averages over energy, so counts and shares are approximate.", "A shell's centre is the mean energy of the middle 80% of its filled states, over all its element's atoms, and its marks are the means around their 10% and 90% points. Its count includes its share of the bonds, so a formally empty shell has one too.", "Energies are from the Fermi level, and states are counted down to −12 eV, or −17 for Si 3p, Sb 5s and Sb 5p. A shell may have gaps between its marks, so its centre is a mean and needn't be a level. Weight in a distant band can pull a mark far out, and the centre too.", "Densities of states are of both spins, and are converged to about 5%, except beside narrow peaks and in dips. Those at the Fermi level are averaged over about 0.1 eV, so beside a steep edge they take in its tail.", "The rest of the states lies in shells that aren't named, such as most elements' outer s, or in no orbital, as between the atoms. Most metals' empty p shells aren't projected on, so their neighbours' counts and shares take in part of that weight.", "The empty d shell of Sr is projected on for the shares, and not for the counts.", "The d shell of Sr is wide enough to take in part of the neighbours' states, so its weight at the Fermi level can be too high.", "These states are calculated without spin–orbit coupling, which would split Sb 5p."], "structure": {"cell": {"a": 7.482, "c": 3.944}, "sites": [["Sr", "1a", 0, 0, 0], ["Rh", "3j", 0.5248, 0.4752, 0], ["Rh", "3k", 0.2111, 0.7889, 0.5], ["Si", "1c", "1/3", "2/3", 0], ["Sb", "3k", 0.8083, 0.1917, 0.5]], "relaxed_in": "r²SCAN", "starting_structure": "a calculated one, made by putting other elements into a structure from the Materials Project or the Crystallography Open Database and relaxing it with the learned potential PET-OMat"}, "values": {"filled_shells": {"Rh 4d": {"electrons_per_atom": 8.5, "centre_eV": -2.75, "lower_mark_eV": -5.1, "upper_mark_eV": -1.1}, "Si 3p": {"electrons_per_atom": 2.6, "centre_eV": -4.56, "lower_mark_eV": -6.1, "upper_mark_eV": -1.9}, "Sb 5s": {"electrons_per_atom": 1.5, "centre_eV": -10.47, "lower_mark_eV": -12.1, "upper_mark_eV": -5.7}, "Sb 5p": {"electrons_per_atom": 3.4, "centre_eV": -4.31, "lower_mark_eV": -6.4, "upper_mark_eV": -1.4}}, "states_at_the_fermi_level_per_eV_per_atom": 0.36, "mean_states_per_eV_per_atom_in_ranges_from_the_fermi_level": {"−1.5 to 0 eV": 0.67, "−0.3 to 0 eV": 0.35, "0 to 0.3 eV": 0.51, "0 to 1.5 eV": 0.45}, "shares_at_the_fermi_level_percent": {"Rh 4d": 67, "Sb 5p": 17, "Sr 4d": 4, "Si 3p": 4, "Sb 5s": 2, "the rest": 6}, "states_at_the_fermi_level_per_eV_per_atom_of_its_element": {"Sr 4d": 0.16, "Rh 4d": 0.45, "Si 3p": 0.14, "Sb 5s": 0.026, "Sb 5p": 0.23}}, "ground_state": {"method": "r²SCAN", "program": "our DFT code", "energy_above_hull_meV_per_atom": 0, "magnetic_order": "none"}, "notes_on_the_results": {"notes": ["Within 1.5 eV of the Fermi level the density of states, per eV and atom and averaged over about 0.1 eV, is highest (1.94) at the lower end of that range. Within 1.5 eV of the Fermi level it is lowest (0.26) at +1.00 eV."]}, "run_times": {"this_property": ["Our DFT code, r²SCAN single point with density of states, 2 runs (11 atoms, 324 k-points, 1,700-point k-mesh for the density of states): 22 to 27 s each on 16 vCPUs (AMD EPYC).", "Of these, the runs added for the analysis of the shells (methods run: r²SCAN) used 5.9 vCPU-minutes.", "Of these, the runs added for the analysis of the Fermi level (methods run: r²SCAN) used 7.2 vCPU-minutes.", "A calculation may also rest on runs that weren't added for it."]}}